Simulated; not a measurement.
{"reaction": "Ta(NEt)(OEt)3 → Ta(NEt)(OEt)2 + OEt", "what": "Loss of OEt from triethoxo(ethylimido)tantalum as a radical, in the gas", "ligands": {"NEt": "ethylimido", "OEt": "ethoxo"}, "about": "Each species is calculated as one uncharged molecule in vacuum, in its lowest form found, whatever its form in a real solid, liquid or vapour. Molecules are chosen to fill series, and some have never been made.", "series": ["Loss of X from Ta(NEt)X3 as a radical, in the gas", "Loss of OEt from Ta(OEt)3Z (Z doubly bound) as a radical, in the gas"], "method": {"program": "The DFT code, in Gaussian basis sets, with all electrons and scalar relativity (X2C).", "structures": "Shapes, conformers and spins were searched with the learned potential OrbMol-v2. The lowest few of each spin were then relaxed in PBE0-D3(BJ), which also gave the harmonic vibrations. That used x2c-TZVPPall on C and H, and the energies' basis on other atoms.", "energies": "Single points on those structures, each with a search for lower electronic states, in x2c-TZVPPall (quadruple zeta from K on) with added diffuse functions, and with no counterpoise correction. Open shells are unrestricted, and so is a singlet where that lowers it. Each species has the spin that is lowest in ωB97M-V, which is the main method. ωB97M(2) is a double hybrid. Its second-order term can fail badly for a partly filled d shell, above all in the first row.", "CCSD(T)": "On restricted Hartree–Fock orbitals, in x2c-TZVPPall, plus MP2's change on going to x2c-QZVPPall with added diffuse functions. Hf to Hg instead have cc-pwCVTZ-PP and cc-pwCVQZ-PP, with core potentials. The valence is correlated, with any shells just under it, and the rest is frozen. It isn't extrapolated to a complete basis.", "thermal_terms": "An ideal gas at 1 bar, of rigid rotors with PBE0-D3(BJ)'s unscaled harmonic vibrations. The entropy of modes under about 100 cm⁻¹ is damped by Grimme's formula. Only one conformer counts, so entropies and free energies of floppy molecules are rough. All the methods share these terms, and the spin–orbit shift.", "charges_and_bond_orders": "Intrinsic charges and spin populations come from the DFT code's own form of intrinsic atomic orbitals, and bond orders are Wiberg–Mayer indices in similar orbitals.", "spin_orbit_coupling": "Its shift is that of self-consistent two-component PBE0, in a triple-zeta basis with spin–orbit core potentials on heavy atoms. A light degenerate radical has its first-order lowering instead, and a free F, Cl or Br atom has its hydride's shift plus that lowering (an atom's from the DFT code's built-in PBE atom)."}, "check_against_measurements": "This reaction counts as unchecked, as the check had too few cases like it. On 30 measured transition metals' bond enthalpies (nearly all to F, Cl or methyl, and none of them to Zr or Hf), ωB97M-V is off by a mean of 18 kJ/mol (4.8%), and passes the marks that were set beforehand.", "check_of_the_search": "Of 139 random reactions that were searched again, with 2.5 times the effort and other random starts, 0 of 263 species and 2 of 32 saddles came out over 4 kJ/mol lower. The largest fall in a barrier was 41 kJ/mol (13%). The reaction enthalpies moved by a mean of 0.1 kJ/mol (0.04%). That leaves out 1 whose repeat hadn't ended.", "products_less_reactants": {"enthalpy_at_298_K_kJ_per_mol": {"ωB97M-V": 465.5, "PBE0-D3(BJ)": 452.9, "r²SCAN-D4": 452.2, "ωB97M(2)": 474.5, "CCSD(T)": 479.8}, "agreement": "The 5 values agree on its sign. They span 28 kJ/mol, or 6% of ωB97M-V's.", "its_parts_kJ_per_mol": {"ωB97M-V electronic energy": 480.6, "spin–orbit shift": -0.4, "PBE0-D3(BJ) zero-point energy": -17.2, "heating to 298 K": 2.4}, "PBE0-D3(BJ)_entropy_at_298_K_J_per_mol_K": 206, "ωB97M-V_Gibbs_energy_at_1_bar_kJ_per_mol": {"298 K": 404, "500 K": 360, "700 K": 316}, "D3(BJ)_dispersion's_part_of_PBE0's_value_kJ_per_mol": 17.4}, "the_broken_bond_in_PBE0-D3(BJ)": {"ligand": "OEt", "distances_Å": {"Ta–O": 1.898}, "bond_order": 0.92, "relaxed_force_constant_N_per_m": 390, "ligand's_intrinsic_charge_e": -0.38, "ligand's_Bader_charge_e": -0.62, "electronic_energy_to_part_the_unrelaxed_fragments_kJ_per_mol": 496, "their_relaxation_afterwards_kJ_per_mol": {"the rest": -22, "the ligand": -6}}, "ceilings_on_the_rate": {"method": "A rough ceiling, as no path was searched: the equilibrium constant, times the rate at which the two products would rejoin if every collision of hard spheres 5 Å across did so, and at most kT/h. A barrier to rejoining, a change of spin or the need to line up makes the real rate lower, perhaps by powers of ten. It's the forward rate alone, in the high-pressure limit, so a small molecule at a reactor's pressure can be far slower, and a surface far faster. The rates aren't checked against measurements, and an error of 10 kJ/mol changes one 8-fold at 300 °C. The methods share their entropies, whose error can be tenfold too, and isn't in the spread.", "200 °C": {"log10_of_the_rate_per_s": {"ωB97M-V": -30.6, "PBE0-D3(BJ)": -29.2, "r²SCAN-D4": -29.1, "ωB97M(2)": -31.6, "CCSD(T)": -32.2}, "spread_across_methods_in_powers_of_ten": 3.0, "in_ωB97M-V": {"set_by": "the products' parting", "ΔH_kJ_per_mol": 465, "log10_of_the_prefactor_of_exp(−ΔH/RT)_per_s": 20.7}}, "300 °C": {"log10_of_the_rate_per_s": {"ωB97M-V": -21.6, "PBE0-D3(BJ)": -20.4, "r²SCAN-D4": -20.4, "ωB97M(2)": -22.4, "CCSD(T)": -22.9}, "spread_across_methods_in_powers_of_ten": 2.5, "in_ωB97M-V": {"set_by": "the products' parting", "ΔH_kJ_per_mol": 464, "log10_of_the_prefactor_of_exp(−ΔH/RT)_per_s": 20.7}}, "400 °C": {"log10_of_the_rate_per_s": {"ωB97M-V": -15.3, "PBE0-D3(BJ)": -14.3, "r²SCAN-D4": -14.2, "ωB97M(2)": -16.0, "CCSD(T)": -16.4}, "spread_across_methods_in_powers_of_ten": 2.1, "in_ωB97M-V": {"set_by": "the products' parting", "ΔH_kJ_per_mol": 463, "log10_of_the_prefactor_of_exp(−ΔH/RT)_per_s": 20.6}}}, "species": [{"species": "Ta(NEt)(OEt)3", "name": "triethoxo(ethylimido)tantalum", "formula": "C8H20NO3Ta", "spin": "singlet", "starts_relaxed": {"by the learned potential": 48, "by DFT, until clearly higher": 2}, "in_PBE0-D3(BJ)": {"bonds_to_the_centre": [{"ligand": "NEt", "count": 1, "distances_Å": {"Ta–N": 1.768}, "bond_order": 1.97, "relaxed_force_constant_N_per_m": 761, "ligand's_intrinsic_charge_e": -0.5}, {"ligand": "OEt", "count": 3, "distances_Å": {"Ta–O": 1.897}, "bond_order": 0.92, "relaxed_force_constant_N_per_m": 390, "ligand's_intrinsic_charge_e": -0.37}], "angles_degrees": {"N–Ta–O": [108, 110], "O–Ta–O": [110]}, "centre's_charge_e": {"intrinsic": 1.6, "Bader": 2.75}, "dipole_moment_D": 1.24, "highest_filled_level_eV": -6.78, "orbital_gap_eV": 6.5, "zero_point_energy_kJ_per_mol": 739.9, "entropy_at_298_K_J_per_mol_K": 604, "strongest_harmonic_infrared_bands_[cm⁻¹,km/mol]": [[1156, 393], [1164, 434], [1178, 229], [3022, 259], [3126, 225]], "atoms_Å": "Ta 0.000 0.000 0.000; C -1.724 2.102 -2.937; C -2.062 1.938 -1.463; N -1.165 1.063 -0.799; H -2.425 2.781 -3.427; H -0.716 2.504 -3.053; H -1.763 1.137 -3.447; H -2.049 2.923 -0.977; H -3.090 1.564 -1.365; C 0.048 -1.819 -3.257; C 1.148 -0.925 -2.730; O 1.085 -0.803 -1.333; H -0.931 -1.398 -3.019; H 0.114 -2.813 -2.811; H 0.124 -1.921 -4.342; H 1.077 0.068 -3.187; H 2.129 -1.337 -2.988; C 0.444 3.333 1.243; C 1.364 2.247 1.751; O 1.079 0.990 1.199; H 0.525 3.434 0.159; H -0.596 3.103 1.483; H 0.704 4.290 1.702; H 1.288 2.165 2.841; H 2.406 2.493 1.518; C -2.884 -2.257 -0.182; C -2.278 -1.785 1.120; O -0.958 -1.337 0.947; H -2.916 -1.436 -0.902; H -2.292 -3.069 -0.608; H -3.902 -2.618 -0.023; H -2.883 -0.976 1.547; H -2.261 -2.600 1.850"}}, {"species": "Ta(NEt)(OEt)2", "name": "diethoxo(ethylimido)tantalum", "formula": "C6H15NO2Ta", "spin": "doublet", "⟨S²⟩_in_ωB97M-V": 0.754, "starts_relaxed": {"by the learned potential": 48, "by DFT, until clearly higher": 3}, "in_PBE0-D3(BJ)": {"bonds_to_the_centre": [{"ligand": "NEt", "count": 1, "distances_Å": {"Ta–N": 1.769}, "bond_order": 2.0, "relaxed_force_constant_N_per_m": 743, "ligand's_intrinsic_charge_e": -0.48}, {"ligand": "OEt", "count": 2, "distances_Å": {"Ta–O": 1.89}, "bond_order": 0.95, "relaxed_force_constant_N_per_m": 405, "ligand's_intrinsic_charge_e": -0.37}], "angles_degrees": {"N–Ta–O": [117, 118], "O–Ta–O": [125]}, "centre's_charge_e": {"intrinsic": 1.22, "Bader": 2.18}, "centre's_intrinsic_spin_population": 1.11, "dipole_moment_D": 0.39, "highest_filled_level_eV": -5.4, "orbital_gap_eV": 3.67, "zero_point_energy_kJ_per_mol": 553.6, "entropy_at_298_K_J_per_mol_K": 531, "strongest_harmonic_infrared_bands_[cm⁻¹,km/mol]": [[1176, 782], [1196, 104], [1374, 206], [3028, 176], [3126, 113]], "atoms_Å": "Ta 0.000 0.000 0.000; C 2.043 -3.020 -1.702; C 2.265 -1.517 -1.654; N 1.261 -0.829 -0.923; H 2.831 -3.514 -2.274; H 1.083 -3.248 -2.169; H 2.035 -3.437 -0.694; H 3.246 -1.308 -1.208; H 2.309 -1.122 -2.677; C -1.004 -3.461 0.913; C -1.791 -2.266 1.397; O -1.247 -1.055 0.951; H 0.025 -3.414 1.272; H -0.980 -3.490 -0.178; H -1.457 -4.386 1.276; H -2.828 -2.323 1.049; H -1.820 -2.244 2.492; C 1.831 2.884 -1.302; C 0.634 3.097 -0.406; O 0.045 1.890 -0.006; H 1.544 2.344 -2.206; H 2.265 3.843 -1.592; H 2.596 2.297 -0.789; H 0.923 3.650 0.495; H -0.128 3.693 -0.919"}}, {"species": "OEt", "name": "ethoxyl radical", "formula": "C2H5O", "smiles": "CC[O]", "spin": "doublet", "⟨S²⟩_in_ωB97M-V": 0.754}], "run_times": ["search over shapes, conformers and spins, with the learned potential OrbMol-v2, 3 runs (8 to 33 atoms): 22 to 476 s each on 4 vCPUs (AMD EPYC).", "PBE0-D3(BJ) relaxations and vibrations, in the DFT code, 2 runs (25 to 33 atoms): 734 to 1,307 s each on 16 vCPUs (AMD EPYC).", "single points in four functionals, with PBE0's charges and bond orders, in the DFT code, 2 runs (25 to 33 atoms): 226 to 275 s each on 16 vCPUs (AMD EPYC).", "PBE0-D3(BJ) relaxations and vibrations, in the DFT code (8 atoms): 45 s on 4 vCPUs (AMD EPYC).", "single points in four functionals, with PBE0's charges and bond orders, in the DFT code (8 atoms): 31 s on 4 vCPUs (AMD EPYC).", "PBE0 single points without and with spin–orbit coupling, in the DFT code (33 atoms): 37 s on 16 vCPUs (AMD EPYC).", "CCSD(T) in a triple-zeta basis, and MP2 in a quadruple-zeta one, in the DFT code, 2 runs (25 to 33 atoms): 79 to 126 s each on one H200.", "PBE0 single points without and with spin–orbit coupling, in the DFT code (25 atoms): 215 s on 8 vCPUs (AMD EPYC).", "PBE0 single points without and with spin–orbit coupling, in the DFT code (8 atoms): 19 s on 4 vCPUs (AMD EPYC).", "CCSD(T) in a triple-zeta basis, and MP2 in a quadruple-zeta one, in the DFT code (8 atoms): 27 s on 8 vCPUs (AMD EPYC).", "PBE0-D3(BJ) single points of the two unrelaxed fragments, in the DFT code (25 atoms): 35 s on 8 vCPUs (AMD EPYC)."]}